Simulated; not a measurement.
{"formula": "NbRuSi", "space_group": "Pnma", "property": "relaxed structure and formation energy", "method": {"name": "r²SCAN", "program": "dft", "known_error": "On alloys and other crystals with few anions or none in our tests, it missed measured formation enthalpies by 0.05 eV per atom and volumes by 1.5% on average. Its competing phases and elements may have used any of our builds. Put on one zero, their energies agreed within 0.13 meV per atom in nine of ten, but about one magnetic run in fifty ended in another state."}, "notes": ["A learned potential took the relaxation's first steps, and DFT finished it. No distortion of lower symmetry was looked for, except any that an order of spins or orbitals brings, so the crystal may be unstable against one.", "The hull is built from a list of measured and predicted phases of these elements, in the same method. Most of those were relaxed by a learned potential and then loosely by DFT, which in a few left the potential's cell as it was.", "In our tests the cohesive energies of 22 transition metals missed by 0.4 eV per atom on average, and a compound carries its elements' errors in proportion.", "The states at the Fermi level are averaged over about 0.1 eV.", "The formation energy is relative to bcc Nb, hcp Ru and diamond Si."], "structure": {"cell": {"a": 6.345, "b": 3.843, "c": 7.255}, "sites": [["Nb", "4c", 0.0194, 0.25, 0.183], ["Ru", "4c", 0.1509, 0.25, 0.5635], ["Si", "4c", 0.2751, 0.25, 0.8791]], "relaxed_in": "r²SCAN", "before_relaxation": {"source": "a calculated one from the Open Quantum Materials Database", "space_group": "Pnma", "cell": {"a": 6.368, "b": 3.864, "c": 7.315}, "sites": [["Nb", "4c", 0.0209, 0.25, 0.1813], ["Ru", "4c", 0.1516, 0.25, 0.5625], ["Si", "4c", 0.2744, 0.25, 0.8776]]}}, "values": {"formation_energy_eV_per_atom": -0.732, "energy_above_hull_meV_per_atom": 0, "cohesive_energy_eV_per_atom": 6.53, "band_gap_eV": 0.0, "states_at_fermi_level_per_eV_per_atom": 0.69, "unenhanced_sommerfeld_coefficient_mJ_per_K2_per_mol_of_atoms": 1.62, "density_g_per_cm3": 8.34, "volume_Å3_per_atom": 14.74, "magnetic_order": "none", "dimensions_of_bonding": 3, "is_polar": false, "nearest_neighbours_Å": {"Ru–Si": 2.39, "Nb–Si": 2.72}, "neighbours": {"Nb": "5 Si (4 at 2.72 and 1 at 2.74 Å), 6 Ru at 2.87 to 2.97 Å and 4 Nb (2 at 3.29 and 2 at 3.32 Å)", "Ru": "4 Si (2 at 2.39 and 2 at 2.42 Å), 2 Ru at 2.86 Å and 6 Nb at 2.87 to 2.97 Å [distorted cuboctahedron]", "Si": "4 Ru (2 at 2.39 and 2 at 2.42 Å) and 5 Nb (4 at 2.72 and 1 at 2.74 Å)"}, "shortest_distances_of_other_pairs_Å": {"Si–Si": 3.68}, "lowest_mixture_of_other_formulas": [{"formula": "Nb5Si3", "space_group": "I4/mcm", "share_of_atoms": 0.41, "formation_energy_eV_per_atom": -0.738, "structure_is_from": "the Materials Project"}, {"formula": "Nb2Ru5Si", "space_group": "Pbam", "share_of_atoms": 0.308, "formation_energy_eV_per_atom": -0.443, "structure_is_by_analogy": true}, {"formula": "RuSi", "space_group": "P2_13", "share_of_atoms": 0.282, "formation_energy_eV_per_atom": -0.66, "structure_is_from": "the Materials Project"}], "energy_above_that_mixture_meV_per_atom": -107}, "measured": ["Measured on NbRuSi (TiFeSi type, oI36, Ima2): band gap 0 eV (a metal, no gap)."], "notes_on_the_results": {"notes": ["Another structure of this formula, one from the Materials Project in space group Ima2, lies 20 meV per atom above the crystal.", "The relaxed crystal is itself among the listed phases, one built by analogy with a form of NbFeSi.", "No lower state came from starting with parallel or opposed spins."]}, "run_times": {"relaxation_and_ground_state": ["The learned potential PET-MAD, first guess at the structure, which DFT may not use (12 atoms): 12 s on 4 vCPUs (AMD EPYC).", "r²SCAN single point, 9 runs (12 atoms): from 11 s (200 k-points, light settings) to 27 s (200 k-points, spin-polarised, light settings) on 4 vCPUs (AMD EPYC), summing to 3.0 min.", "r²SCAN single point, 3 runs (spin-polarised, light settings): from 10 s (12 atoms, 200 k-points) to 21 s (24 atoms, 96 k-points) on 16 vCPUs (AMD EPYC), summing to 50 s.", "r²SCAN relaxation (12 atoms, 224 k-points, 6 steps): 11 s on 16 vCPUs (AMD EPYC).", "r²SCAN single point with band energies (12 atoms, 240 k-points, bands at 238 k-points): 12 s on 16 vCPUs (AMD EPYC).", "Together these used 32 vCPU-minutes."]}}